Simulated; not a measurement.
{"formula": "Mg2PdPt", "space_group": "Cmmm", "property": "optical response and colour of a metal", "method": {"name": "r²SCAN", "program": "dft", "known_error": "In our tests on 21 metals, its reflectance near 633 nm missed the measured one by 4 percentage points in the median, but by 19 to 28 in copper, TiN and AuAl₂, and in an earlier test by 38 in VN."}, "notes": ["The spectrum is that of independent particles, without local fields or spin–orbit coupling. The free electrons' damping isn't calculated, but taken as 0.1 eV. The transitions between bands are smeared by 0.1 eV, and their lifetimes, which would smooth peaks and dips, are left out.", "A reflectance is a flat surface's at normal incidence, and the colour is that of its mirror reflection in daylight. They and ε are means over polarisations. The film is free-standing and has that mean ε, and the sunlight is AM1.5G. The sphere is far smaller than the wavelength, and a value for a range is a mean over photon energy.", "The lowest plasmon is taken as the first energy at which ε₁ rises through zero with an ε₂ under 2, or under 5 if that zero is sharp. The strongest peak of energy loss can lie far higher. Over 8 eV ε₁ often grazes zero, so the plasmon can be many eV wide, and another zero could have counted. Its energy hasn't been tested against measurement."], "values": {"unscreened_plasma_energy_of_free_electrons_eV": 6.8, "least_unscreened_plasma_energy_over_polarisations_eV": 6.11, "polarisation_of_plasmon_and_onset": "along b", "lowest_plasmon_eV": 15.55, "interband_onset_eV": null, "reflectance_percent": {"450 nm": 60, "550 nm": 61, "633 nm": 67, "650 nm": 68}, "permittivity_at_633_nm": {"ε1": -10, "ε2": 14}, "interband_ε2": {"0.5 eV": 28, "0.75 eV": 31, "1 eV": 30, "1.25 eV": 23, "1.5 eV": 16, "2 eV": 13, "3 eV": 8.5, "5 eV": 4.5}, "plasmonic_quality_−ε1/ε2_at_633_nm": 0.74, "colour_CIELAB": {"L*": 83, "a*": 4, "b*": 3, "C*": 4}, "sunlight_absorbed_by_an_opaque_piece_percent": 29, "daylight_through_a_10_nm_film_percent": 31, "width_of_hyperbolic_range_eV": 0.0, "absorption_of_a_small_sphere_in_water_um2_per_um3": {"400 to 700 nm": 21, "700 to 1350 nm": 4.1}, "mean_interband_ε2_from_800_to_2500_nm": 26}, "structure": {"cell": {"a": 6.054, "b": 6.821, "c": 3.008}, "sites": [["Mg", "4e", 0.25, 0.25, 0], ["Pd", "2c", 0.5, 0, 0.5], ["Pt", "2d", 0, 0, 0.5]], "relaxed_in": "r²SCAN", "starting_structure": "a calculated one from the Open Quantum Materials Database"}, "ground_state": {"method": "r²SCAN", "program": "dft", "energy_above_hull_meV_per_atom": 0, "magnetic_order": "none"}, "notes_on_the_results": {"notes": ["The free electrons' plasma energy is 6.80 eV (6.2 along a, 7.9 along b and 6.1 along c). The plasmon is given for light polarised along b, where the crystal conducts best. That polarisation's ε₁ first rises through zero at 7.19 eV, but with an ε₂ of 2.5 that is too damped to count as a plasmon. With such a loss a zero counts only if its width is under a fifth of its energy, and this one's width is 5.75 eV. The lowest zero that is sharp, or has little loss, is the plasmon at 15.55 eV.", "Up to 8 eV, the mean ε₂ of the transitions between bands has a local peak of 33 at 0.9 eV. For light polarised along b, the ε₂ of the transitions between bands is already over 1 at 0.3 eV, the lowest energy that is looked at, so no onset is given. A clear window, in which it stays under 1 just above the plasmon, is looked for only where the plasmon lies under 5 eV.", "At 633 nm, by axis, ε is −9.4 + 14i along a, −13 + 9.2i along b and −7.9 + 18i along c. Depending on the polarisation, it reflects 64% along a, 75% along b and 62% along c, a contrast of 13 points.", "The absorption of a small sphere of it in water has no strong, clear peak between 0.5 and 5 eV, but rises to 97 μm² per μm³ by 5 eV. The sphere's plasmon needs ε₁ near −3.5 and a small ε₂.", "From 7.10 eV to 7.18 eV, ε₁ is negative for one polarisation and positive for another. But to count as hyperbolic it has to be larger in size than ε₂ in both, and no such range is 0.05 eV wide. Within that stretch it comes nearest at 7.14 eV, where ε is 0.05 + 2.5i along a, −0.04 + 2.6i along b and −0.01 + 2.5i along c."]}, "run_times": {"this_property": ["r²SCAN single point with independent-particle optics (4 atoms, 896 k-points, 448-point k-mesh for the optics, 59 bands, k·p interpolation between the k-points): 48 s on 4 vCPUs (AMD EPYC)."]}}